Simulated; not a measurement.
{"formula": "Hf3GeO8", "space_group": "I-42m", "property": "a calculation that gave no result", "of": {"calculation": "a search for hops in a learned potential", "settings": {"ion": "Hf", "by": "vacancy"}}, "method": {"name": "a search for hops in a learned potential, for the crystal as relaxed in r²SCAN", "program": "UPET 0.3.1, and the DFT code"}, "notes": ["The remaining notes are on the crystal's structure and ground state.", "The gap in r²SCAN is typically 20 to 30% too narrow, by our tests."], "structure": {"cell": {"a": 4.984, "c": 10.442}, "sites": [["Hf", "2a", 0, 0, 0], ["Hf", "4d", 0, 0.5, 0.25], ["Ge", "2b", 0, 0, 0.5], ["O", "8i", 0.1966, 0.1966, 0.1599], ["O", "8i", 0.2148, 0.2148, 0.4113]], "relaxed_in": "r²SCAN", "starting_structure": "a calculated one from the Materials Project"}, "ground_state": {"method": "r²SCAN", "program": "dft", "energy_above_hull_meV_per_atom": 12, "magnetic_order": "none"}, "notes_on_the_results": {"notes": ["No barrier is given for Hf by vacancies in all three directions, since the search in the learned potential failed to reach the saddle of a hop that may decide the barrier, and a second search, in PET-OMat, gave no sound path either. So DFT had no sound path to calculate. The search ran in the learned potential PET-MAD, in a supercell of 96 atoms that repeats every 10.0 Å, with the crystal's lattice held. The vacancy and its saddles were then relaxed again in a cell of 192 atoms (12.6 Å), whose energies are given. The potential has no notion of charge. The vacancy is lowest at Hf2. It is 0.46 eV higher at Hf1. Energies are counted from the vacancy's lowest form. The vacancy's lowest hop is one from Hf2 to Hf2, of 3.52 Å along ⟨110⟩, with its saddle at 2.81 eV. Of 5 candidate hops, 1 was followed to a saddle. Halfway along, and roughly relaxed by the potential in the smaller cell, one hop whose saddle wasn't reached lies at 3.42 eV. The search broke down there, so that is no result. Its band had its highest image at 42.16 eV when given up, which is no result either. The search was then repeated with PET-OMat as the potential. Halfway along, and roughly relaxed by the potential in the smaller cell, one hop whose saddle wasn't reached lies at 3.16 eV. The search broke down there, so that is no result. Its band had its highest image at 3.39 eV when given up, which is no result either. Every barrier, place, length and energy here, but the perfect crystal's, comes from structures that the learned potential relaxed and DFT didn't. Fixed settings of the search for hops, unless a run says otherwise: BFGS relaxes the defect's forms to 0.015 eV/Å or for 150 steps, whichever comes first. Each hop is first relaxed halfway along, in up to 5 of the roomiest ways past the atoms in between. Only hops that may bear on a barrier, and a few more, get a band, by one of those ways. Another way gets one only if its middle lies below that band's top, so a lower way can be missed. A band starts with 5 to 9 images between its ends, and has springs of 1 eV/Å² and the improved tangent. FIRE moves it to 0.3 eV/Å or for 25 steps, and then, with its top image climbing and looser limits for the others, to 0.04 eV/Å or for 80 steps. A band that passes a resting place is split there. A top image that hasn't settled is then moved on its own, by BFGS. A hop is given up if its ends relax to other places, if over 0.12 eV/Å is left on its top image, or if an atom jumps over 2.2 Å between images. In a larger cell BFGS relaxes each form and saddle to 0.01 eV/Å or for 110 steps, with a saddle kept from moving along its band. Any band still running 120 minutes into the search is stopped, and so is any relaxation at 180 minutes. Within one search, any second potential only recalculates the energies, with no atom moved, and its figures aren't given here."]}, "run_times": {"this_calculation": ["The learned potential PET-MAD, relaxations and nudged elastic bands for a vacancy's hops, then single points of the smaller cell in PET-OMat (95 atoms, at least 1 path, minima and saddles relaxed again with 191 atoms): 11 min on 16 vCPUs (Intel Xeon).", "The learned potential PET-OMat, relaxations and nudged elastic bands for a vacancy's hops, then single points of the smaller cell in PET-MAD (95 atoms, at least 1 path, minima and saddles relaxed again with 191 atoms): 10 min on 16 vCPUs (AMD EPYC).", "Together these used 5.7 vCPU-hours."]}}